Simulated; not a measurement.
{"formula": "TiRu7O16", "space_group": "Immm", "property": "magnetic moments under pressure", "method": {"name": "r²SCAN, from cells of slightly less and more volume with the shape and atoms relaxed, at 0 K", "program": "dft", "known_error": "In our tests of r²SCAN on three strongly magnetic metals, the net moment's fall with pressure was within 12% of the measured one in two of them, but three times too small in YFe₂, and in 29 crystals whose d ln m/d ln V was 1 or more, another meta-GGA found no magnetic order in half, and typically differed by a factor of two in the rest."}, "notes": ["The remaining notes are on the crystal's structure and ground state.", "Without a U, r²SCAN can turn an insulating oxide or halide with moments into a metal.", "r²SCAN can give a metal moments that are too large, or that the real one lacks, and can choose the wrong order."], "caution": "The crystal's structure or ground state is in some doubt; see the notes after the results.", "structure": {"cell": {"a": 6.401, "b": 6.406, "c": 12.325}, "sites": [["Ti", "2a", 0, 0, 0], ["Ru", "2c", 0.5, 0.5, 0], ["Ru", "4i", 0, 0, 0.2483], ["Ru", "4j", 0.5, 0, 0.126], ["Ru", "4j", 0.5, 0, 0.3744], ["O", "4e", 0.3061, 0, 0], ["O", "4f", 0.1958, 0.5, 0], ["O", "8l", 0, 0.1962, 0.374], ["O", "8l", 0, 0.1973, 0.1222], ["O", "8m", 0.3018, 0, 0.2499]], "relaxed_in": "r²SCAN", "starting_structure": "an ordered model of a disordered alloy, made by putting other elements into a structure from the Materials Project or the Crystallography Open Database and relaxing it with the learned potential PET-OMat"}, "values": {"log_moment_slope_with_log_volume": 1.83, "hydrostatic_bulk_modulus_GPa": 258}, "ground_state": {"method": "r²SCAN", "program": "dft", "energy_above_hull_meV_per_atom": 22, "magnetic_order": "ferrimagnetic"}, "notes_on_the_results": {"notes": ["With 2% less and more volume (steps of 0.02 in ln V), and the shape and atoms relaxed, in the same magnetic order, the pressure changes by +5.42 and −4.92 GPa, which is a bulk modulus of 258 GPa. Each 1% of volume changes a by 0.42%, b by 0.40% and c by 0.19%.", "The integral of the spin density's size, which is 0.39 μB per atom, changes by −3.59% when squeezed and by +3.72% when stretched, so d ln m/d ln V is 1.83. The net moment changes by −0.072 and +0.096 μB per formula unit.", "The remaining notes are on the crystal's structure and ground state.", "The ground state leaves out spin–orbit coupling, which is strong on Ru, and can change or remove the moments, and with them the order and any gap."]}, "run_times": {"this_property": ["r²SCAN relaxation in a fixed cell, 6 runs (24 atoms, 360 k-points, spin-polarised): from 37 s (2 steps) to 3.1 min (4 steps) on 16 vCPUs (AMD EPYC), summing to 7.5 min."]}}